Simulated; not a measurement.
{"formula": "Ag4Sn3Se8", "space_group": "R-3m", "property": "relaxed structure and formation energy", "method": {"name": "r²SCAN+rVV10", "program": "dft", "known_error": "On compounds with a large volume per atom in our tests, it missed measured formation enthalpies by 0.06 eV per atom and volumes by 1.7% on average. Its competing phases and elements may have used any of our builds. Put on one zero, their energies agreed within 0.13 meV per atom in nine of ten, but about one magnetic run in fifty ended in another state."}, "notes": ["A learned potential took the relaxation's first steps, and DFT finished it. No distortion of lower symmetry was looked for, except any that an order of spins or orbitals brings, so the crystal may be unstable against one.", "The values with spin–orbit coupling rest on a further run, with no atom moved. All the others leave it out.", "The hull is built from a list of measured and predicted phases of these elements, in the same method. Most of those were relaxed by a learned potential and then loosely by DFT, which in a few left the potential's cell as it was.", "In our tests the cohesive energies of 22 transition metals missed by 0.4 eV per atom on average, and a compound carries its elements' errors in proportion.", "The states at the Fermi level are averaged over about 0.1 eV.", "A label such as Ag1 counts that element's sites, in the structure's order.", "The formation energy is relative to fcc Ag, grey Sn and trigonal Se.", "Our list of phases has no other structure of this formula, so none was compared.", "r²SCAN+rVV10 puts Cu's and Ag's filled d levels too high, so such a compound's gap is typically 0.6 to 1.1 eV too narrow, and can close."], "structure": {"cell": {"a": 7.9, "c": 20.408}, "sites": [["Ag", "3a", 0, 0, 0], ["Ag", "3b", 0, 0, 0.5], ["Ag", "6c", 0, 0, 0.3665], ["Sn", "9d", 0.5, 0, 0.5], ["Se", "6c", 0, 0, 0.2424], ["Se", "18h", 0.1559, 0.8441, 0.0886]], "relaxed_in": "r²SCAN+rVV10", "before_relaxation": {"source": "a calculated one from the Alexandria database", "space_group": "R-3m", "cell": {"a": 8.026, "c": 20.688}, "sites": [["Ag", "3a", 0, 0, 0], ["Ag", "3b", 0, 0, 0.5], ["Ag", "6c", 0, 0, 0.3663], ["Sn", "9d", 0.5, 0, 0.5], ["Se", "6c", 0, 0, 0.2423], ["Se", "18h", 0.1558, 0.8442, 0.0887]]}}, "values": {"formation_energy_eV_per_atom": -0.29, "energy_above_hull_meV_per_atom": 27, "cohesive_energy_eV_per_atom": 3.27, "band_gap_eV": 0.0, "states_at_fermi_level_per_eV_per_atom": 0.21, "unenhanced_sommerfeld_coefficient_mJ_per_K2_per_mol_of_atoms": 0.51, "density_g_per_cm3": 6.41, "volume_Å3_per_atom": 24.51, "magnetic_order": "none", "formation_energy_with_spin_orbit_eV_per_atom": -0.286, "band_gap_with_spin_orbit_eV": 0.0, "states_at_fermi_level_with_spin_orbit_per_eV_per_atom": 0.21, "dimensions_of_bonding": 3, "is_polar": false, "nearest_neighbours_Å": {"Ag–Se": 2.53, "Ag–Ag": 2.72, "Sn–Se": 2.72}, "neighbours": {"Ag1": "6 Se at 2.80 Å [AgSe₆ octahedron, angles 83 to 97°]", "Ag2": "2 Ag at 2.72 Å and 6 Se at 2.90 Å [AgSe₆ octahedron]", "Ag3": "4 Se (1 at 2.53 and 3 at 2.68 Å) and 1 Ag at 2.72 Å [AgSe₄ tetrahedron, angles 103 to 115°]", "Sn": "6 Se (4 at 2.72 and 2 at 2.75 Å) [SnSe₆ octahedron, angles 85 to 95°]", "Se1": "1 Ag at 2.53 Å and 3 Sn at 2.75 Å", "Se2": "3 Ag (1 at 2.68, 1 at 2.80 and 1 at 2.90 Å) and 2 Sn at 2.72 Å"}, "shortest_distances_of_other_pairs_Å": {"Ag–Sn": 3.95, "Sn–Sn": 3.95}, "lowest_mixture_of_other_formulas": [{"formula": "SnSe2", "space_group": "P-3m1", "share_of_atoms": 0.5, "formation_energy_eV_per_atom": -0.443, "structure_is_from": "the Materials Project"}, {"formula": "Ag8SnSe6", "space_group": "Pmn2_1", "share_of_atoms": 0.5, "formation_energy_eV_per_atom": -0.191, "structure_is_from": "the Materials Project"}], "energy_above_that_mixture_meV_per_atom": 27}, "notes_on_the_results": {"notes": ["Through its 6 Se, Ag1 shares edges with 6 Sn, and corners with 12 Ag (Ag–Se–Ag 115 to 173°). Through its 6 Se, Ag2 shares faces with 2 Ag, edges with 6 Sn, and corners with 6 Ag (Ag–Se–Ag 173°). Through its 4 Se, Ag3 shares a face with 1 Ag, and corners with 3 Ag (Ag–Se–Ag 115°) and 9 Sn. Through its 6 Se, Sn shares edges with 4 Ag and 4 Sn, and corners with 6 Ag.", "The relaxed crystal is itself among the listed phases, one from Alexandria.", "No lower state came from starting with parallel spins.", "It has no gap, as the valence and conduction bands overlap, by at least 0.67 eV.", "With spin–orbit coupling it has no gap, as the valence and conduction bands overlap by at least 0.61 eV. Without it there is none, as they overlap by at least 0.67 eV. The two overlaps come from different k-points, so a change in them needn't all be the coupling's."]}, "run_times": {"relaxation_and_ground_state": ["The learned potential PET-MAD, first guess at the structure, which DFT may not use (15 atoms): 12 s on 4 vCPUs (AMD EPYC).", "r²SCAN+rVV10 single point, 5 runs (15 atoms): from 10 s (108 k-points, light settings) to 66 s (320 k-points) on 4 vCPUs, summing to 2.3 min.", "r²SCAN+rVV10 relaxation (15 atoms, 5×5×5 k-mesh, 6 steps): 27 s on 4 vCPUs (Intel Xeon 6975P-C).", "r²SCAN+rVV10 single point with band energies, 2 runs (15 atoms, 5×5×5 k-mesh): 23 s (bands at 19 k-points) and 37 s (bands at 90 k-points) on 4 vCPUs.", "r²SCAN+rVV10 single point with band energies (15 atoms, 5×5×5 k-mesh, bands at 247 k-points): 23 s on 16 vCPUs (AMD EPYC).", "r²SCAN+rVV10 single point with density of states (15 atoms, 4×4×4 k-mesh, 8×8×8 k-mesh for the density of states): 24 s on 4 vCPUs (AMD EPYC 9R45).", "r²SCAN+rVV10+SOC single point with density of states (15 atoms, 4×4×4 k-mesh, 8×8×8 k-mesh for the density of states): 44 s on 16 vCPUs (AMD EPYC).", "r²SCAN+rVV10+SOC single point with band energies (15 atoms, 4×4×4 k-mesh, bands at 10 k-points): 55 s on 4 vCPUs (Intel Xeon 6975P-C).", "Together these used 39 vCPU-minutes."]}}